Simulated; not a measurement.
{"step": "Ru(C2H5)Cp(CO)2* → Ru(cyclo[CCHCHCHCH])(C2H5)(CO)2* + H*", "covered_by": "(Cp)*, 3 in the cell, or 1.8 a nm²", "abbreviations": {"Cp": "cyclopentadienyl, C5H5"}, "face": "Ru(10-15)", "about": "Part of a network of reactions for the thermal atomic layer deposition of Ru on itself. The slab was cut from the crystal at rev-vdW-DF2's lattice (a = 2.711, c = 4.276 Å), and is 7.2 Å thick, with its lowest 50% of atoms held. It has narrow (0001) terraces, between steps of both close-packed sorts. In rev-vdW-DF2's tests of this slab with Cl, CO and an adatom, a finer k-mesh than the energies' moved an energy of adsorption by up to 0.01 eV (0.6%), a wider cell (where the site was the same) by 0.01 eV (0.6%), and more held layers by 0.13 eV (7.0%), where the percentages are of those energies' mean size.", "method": "Plane-wave PAW DFT in our DFT code. rev-vdW-DF2 made the structures and vibrations, from starts that learned potentials proposed, and r²SCAN+rVV10, optB88-vdW and RPBE are single points on those structures. optB88-vdW is close kin to rev-vdW-DF2, so their agreement shows little. RPBE has no dispersion, so it binds large fragments too weakly, to the slab and to each other. A star marks what is adsorbed. Energies are electronic, with no zero-point energy unless they say so. PET-MAD ran with D3 dispersion. The slab is Ru100, with its lowest 50 atoms held, in a cell of 1.69 nm² by 25 Å, with a dipole correction. Its k-mesh is 2×2 shifted for structures and 2×2 shifted for energies, which are extrapolated from a Gaussian smearing of 0.2 eV. Each energy had a search for lower electronic states. rev-vdW-DF2's also tested for a magnet, and the other methods have spin only where it found one. In a bond or a structure the slab's atoms are marked (s) and the layer's (l), and z is from the slab's highest atom under the layer alone. Atoms count as bonded within 1.22 times the sum of their covalent radii plus 0.1 Å, and hollows of different stacking aren't told apart. Wavenumbers are with the slab held still, so by the reduced mass the stretch of a bond to one of its atoms is too low, by up to about half where that atom is much the lighter. The layer is held still too, so the stretch of a heavy atom's bond to one of its light atoms can be several times too low. The layer's copies are spectators, and whatever the equation names is added to them. Every structure has that same count, which stay whole on the slab but are arranged anew, and its energy is taken against the layer alone, as its own search arranged it, which needn't be the lowest way. What is added can squeeze the spectators into the rest of a small cell, which can cost more than on a wide face at this coverage. Only a metal atom that is added, bare or in a complex, may bond to spectators, and not if one of its ligands is their like. Any other bond to one counts as another species, and so as another step. Whether such a layer would form, or last at a process's temperature, isn't tested here. Each reactant and product is at its lowest found, in a cell of its own with the whole layer. But Ru(C2H5)Cp(CO)2* was sought by landing the free molecule, so a lower form may lie behind a barrier. A path may pass through such a form, and the values still count from the given one.", "the_layer_alone_in_rev-vdW-DF2": {"copies_by_their_bonds": {"C to 1 Ru (×4); C to 2 Ru": 2, "C to 1 Ru (×5)": 1}}, "search": "The learned potential PET-MAD began 18 scans and 40 guesses with the bonds half made, tried tops in 96 further arrangements of the spectators, and refined the lowest. DFT tried 3 of its lowest paths, and a lower one may exist. Moves between sites, of the spectators too, are taken to be faster than the step.", "known_errors": ["Against 15 barriers of small molecules on Ru, Rh, Ir and NiAl, derived from measurements (three are those of functionals that match molecular beams, one of them RPBE), the mean absolute error was 0.41 eV (46% of the mean size) in rev-vdW-DF2, 0.50 (55%) in r²SCAN+rVV10, 0.35 (39%) in optB88-vdW and 0.16 (18%) in RPBE. On average rev-vdW-DF2 put the 7 from the gas 0.56 eV (77%) too low, the 5 splittings on the surface 0.29 eV (31%) too low and the 3 recombinations 0.28 eV (22%) too high. In rev-vdW-DF2, 29 differences between them of over 0.2 eV (0.87 on average) were 58% off, and 86% had the right sign. So rev-vdW-DF2 missed our pass mark (0.2 eV and 25%, with differences under 50% off and 85% right in sign). RPBE met it. Trends between faces are barely tested. No measured case had a halogen, a precursor or a large ligand, or was on Mo or a silicide.", "In all 26 whole reactions that were checked against tabulated enthalpies (of metal halides, carbonyls and RuO₄), all four methods put the way from the gaseous precursor to the film too far uphill, by a mean 1.6 to 1.9 eV a molecule (47% to 57% of the mean size). Their spread doesn't show this error, and how it's shared among the steps is unknown.", "That check is of clean faces. Among spectators only two values were checked, water's binding among O on Ru and CO's barrier to burning among O on Rh (with 0.44 of a layer, against the measured 0.5), and the mean absolute error was 0.18 eV (20% of the mean size) in rev-vdW-DF2, 0.33 (37%) in r²SCAN+rVV10, 0.18 (21%) in optB88-vdW and 0.27 (30%) in RPBE. These are too few for a pass.", "A lower arrangement may exist. A fragment that is no step's reactant has seldom had such a start.", "Of 161 random states and tops on covered faces, a search twice as long from another seed found one lower by over 0.1 eV for 29 (18%), by 1.12 eV at most, and only a higher one for 25. It found one for 1 of the 2 that had none.", "In 14 random cases with no spin in the narrower cells, VASP's r²SCAN+rVV10 gave the saddles' heights over their two ends within 0.008 eV of this program's on average (1.0% of their mean size), and 0.04 eV at worst."], "outcome": "The top is a saddle that was converged on DFT's forces, with a negative curvature along its mode. DFT relaxations from its two sides gave the structures before and after it. Those could stop at 0.05 eV/Å, so either may be a shelf and no true minimum.", "top_above_the_reactants_eV": {"covered": {"rev-vdW-DF2": 0.21, "r²SCAN+rVV10": 0.06, "optB88-vdW": 0.46, "RPBE": 1.01, "range": "0.95 eV, 218% of their mean size (0.40 eV without RPBE)"}}, "top_above_the_free_molecule_eV": {"covered": {"rev-vdW-DF2": -2.93, "r²SCAN+rVV10": -3.49, "optB88-vdW": -2.73, "RPBE": 0.47, "range": "3.96 eV, 165% of their mean size (0.76 eV without RPBE)", "signs": "differ, but only by RPBE's"}, "clean": {"rev-vdW-DF2": -3.14, "r²SCAN+rVV10": -3.68, "optB88-vdW": -2.9, "RPBE": -0.31}}, "rise_of_the_top_from_the_clean_face_eV": {"rev-vdW-DF2": 0.21, "r²SCAN+rVV10": 0.19, "optB88-vdW": 0.17, "RPBE": 0.77, "range": "0.60 eV, 179% of their mean size (0.04 eV without RPBE)", "signs": "agree"}, "entrance": "PET-MAD pressed the molecule through the layer onto the slab and lifted it off in several ways, and DFT relaxed only the highest point of the lowest one or two, with the height of its centre held and springs that keep its bonds from stretching far, which can raise it. A point whose layer then moved by over 0.8 Å is passed over, so the easiest way in may be lower. It lay 3.8 Å from the slab, and at -0.28 eV against the free molecule in rev-vdW-DF2. So no clear barrier over the gas was seen, but the potential may hide one further in.", "rates": {"about": "By transition-state theory, at kT/h over the highest in free energy of the top and the two sides, with no tunnelling, diffusion or count of equivalent paths. Where two fragments meet, a constant is per site, and is to be multiplied by both coverages. The adsorbate's atoms vibrate harmonically on a rigid slab, with imaginary modes and those under 50 cm⁻¹ raised to that, which understates the entropy of what is loosely bound. They leave out the layer's own vibrations and the entropy of its arrangements. The products apart have no energy here, so no rise to them is counted.", "°C": [200, 300, 400], "forward": {"rev-vdW-DF2_zero_point_change_to_the_top_eV": -0.17, "rev-vdW-DF2_prefactor_over_the_top_at_300_°C_per_s": "1.8e+11", "log10_rate_constant_per_s": {"rev-vdW-DF2": [10.8, 10.9, 11.0], "r²SCAN+rVV10": [12.4, 12.2, 12.1], "optB88-vdW": [8.1, 8.7, 9.1], "RPBE": [2.2, 3.8, 4.9], "range": [10.2, 8.4, 7.2], "range_without_RPBE": [4.3, 3.5, 3.0]}}, "from_the_gas": {"about": "Of an ideal gas that is trapped at every collision, and then either leaves or takes this step, on 15 sites a nm². It assumes a free way to where the path begins, which may be a ready hole in the layer, so the real chance may be orders of magnitude lower.", "collisions_per_site_and_s_at_10_Pa": [5100.0, 4600.0, 4300.0], "log10_chance_per_collision_if_the_way_in_is_free": {"rev-vdW-DF2": [0.0, 0.0, 0.0], "r²SCAN+rVV10": [0.0, 0.0, 0.0], "optB88-vdW": [0.0, 0.0, 0.0], "RPBE": [-11.3, -10.6, -10.1], "range": [11.3, 10.6, 10.1], "range_without_RPBE": [0.0, 0.0, 0.0]}}}, "in_rev-vdW-DF2": {"apart": {"Ru(C2H5)Cp(CO)2*": "Ru to 2 Ru; C to 1 Ru (×2); O to 1 Ru", "H*": "H to 3 Ru"}, "along_the_path": {"before": {"eV_against_the_top_on_the_structures_mesh": -0.02, "parting_C11–H12_Å": 1.24, "bonded": "Ru to 3 Ru; C to 1 Ru (×2); H to 1 Ru; C to 3 Ru; O to 1 Ru (×2)"}, "top": {"eV_against_the_top_on_the_structures_mesh": 0.0, "parting_C11–H12_Å": 1.39, "bonded": "Ru to 3 Ru; C to 1 Ru (×2); H to 1 Ru; C to 3 Ru; O to 1 Ru (×2)"}, "after": {"eV_against_the_top_on_the_structures_mesh": -0.71, "parting_C11–H12_Å": 2.67, "bonded": "Ru to 3 Ru; C to 1 Ru (×2); H to 2 Ru; C to 3 Ru; O to 1 Ru (×2)"}}, "at_the_top": {"bonds_to_the_slab_Å": {"Ru1–Ru(s)": [2.76, 2.77, 2.81], "C11–Ru(s)": [2.07], "H12–Ru(s)": [1.71], "C19–Ru(s)": [2.11, 2.21, 2.34], "O20–Ru(s)": [2.14], "C21–Ru(s)": [2.08], "O22–Ru(s)": [2.09]}, "own_bonds_Å": {"Ru1–C2": 2.19, "C2–C5": 1.51, "Ru1–C9": 2.31, "Ru1–C11": 2.42, "C9–C11": 1.46, "C11–H12": 1.39, "Ru1–C13": 2.35, "C11–C13": 1.45, "Ru1–C15": 2.25, "C13–C15": 1.42, "Ru1–C17": 2.23, "C9–C17": 1.42, "C15–C17": 1.44, "Ru1–C19": 1.99, "C19–O20": 1.27, "Ru1–C21": 2.07, "C21–O22": 1.28}, "bader_charge_e": -1.35, "bader_charges_e": {"Ru1": 0.67, "C2": -0.11, "C5": 0.03, "C9": -0.12, "C11": -0.21, "C13": -0.1, "C15": -0.09, "C17": -0.12, "C19": 0.33, "O20": -1.08, "C21": 0.37, "O22": -1.09}, "work_function_eV": {"the_layer_alone": 3.99, "with_it": 3.83}, "wavenumbers_cm-1": "582i 69 83 94 124 143 166 176 178 186 190 251 273 288 290 303 321 337 366 369 413 434 457 466 520 563 593 598 625 681 764 803 814 822 833 886 933 969 987 1021 1033 1047 1090 1152 1162 1228 1234 1263 1324 1339 1360 1374 1380 1401 1410 1426 1740 2882 2938 2956 2968 3008 3075 3123 3137 3152", "to_the_nearest_spectators_Å": ["H10–H(l) 1.94", "H12–H(l) 2.02", "H8–H(l) 2.21"], "structure_Å": "Ru1 0.00 0.00 1.72; C2 0.10 1.78 2.98; H3 -0.70 1.63 3.72; H4 1.08 1.70 3.47; C5 -0.06 3.15 2.36; H6 0.75 3.40 1.66; H7 -1.01 3.24 1.80; H8 -0.08 3.92 3.16; C9 1.18 -1.95 2.12; H10 2.05 -2.22 1.52; C11 -0.17 -2.41 1.85; H12 -0.37 -3.77 1.61; C13 -0.98 -1.80 2.88; H14 -2.06 -1.92 2.98; C15 -0.17 -1.00 3.72; H16 -0.51 -0.44 4.59; C17 1.19 -1.09 3.26; H18 2.06 -0.63 3.72; C19 -1.82 0.72 1.33; O20 -2.68 1.36 2.00; C21 1.45 1.00 0.62; O22 2.43 1.52 1.25; Ru(s) -0.72 1.35 -0.65; Ru(s) 0.56 -1.07 -0.78; Ru(s) -1.96 -0.90 -0.01; Ru(s) -0.71 -3.24 0.02; Ru(s) -3.39 1.50 -0.02; Ru(s) 1.81 1.17 -1.42; Ru(s) 3.81 2.26 -0.13; H(l) 3.85 -2.06 2.22; H(l) 1.14 -4.73 2.54; H(l) 1.02 5.71 2.46"}}, "notes": ["Ru(C2H5)Cp(CO)2* is bound differently on the clean face (Ru to 4 Ru; C to 1 Ru (×4); O to 1 Ru (×2); C to 3 Ru), so the two faces' values are of unlike states."], "run_times": ["a search for a fragment's layers with the learned potential PET-MAD (200 atoms): 5,025 s on 16 vCPUs (AMD EPYC).", "anneals by molecular dynamics, and relaxations with a learned potential, and not DFT (130 atoms): 131 s on one shared H100.", "relaxations with a learned potential, and not DFT (130 atoms): 1 s on one shared H100.", "rev-vdW-DF2 relaxation of a slab in our DFT code, 4 runs (130 atoms): 871 to 1,435 s each on 16 vCPUs (AMD EPYC).", "rev-vdW-DF2 single point on a slab in our DFT code, with a search for lower electronic states, 3 runs (130 to 152 atoms): 138 to 957 s each on 16 vCPUs (AMD EPYC, Intel Xeon).", "a search for a fragment's poses with the learned potential PET-MAD (122 atoms): 2,779 s on 16 vCPUs (AMD EPYC).", "a search for a step's saddles with the learned potential PET-MAD, 2 runs (122 to 152 atoms): 801 to 1,362 s each on 16 vCPUs (AMD EPYC, Intel Xeon).", "a search for a fragment's poses among spectators with the learned potential PET-MAD (152 atoms): 1,951 s on 16 vCPUs (Intel Xeon).", "rev-vdW-DF2 search for a saddle and its ends in our DFT code, with the learned potential PET-MAD choosing the steps (152 atoms): 2,398 s on 16 vCPUs (AMD EPYC).", "r²SCAN+rVV10 single point on a slab in our DFT code, with a search for lower electronic states, 2 runs (130 to 152 atoms): 363 to 796 s each on 16 vCPUs (AMD EPYC, Intel Xeon).", "optB88-vdW single point on a slab in our DFT code, with a search for lower electronic states, 2 runs (130 to 152 atoms): 110 to 168 s each on 16 vCPUs (AMD EPYC, Intel Xeon).", "RPBE single point on a slab in our DFT code, with a search for lower electronic states, 2 runs (130 to 152 atoms): 62 to 96 s each on 16 vCPUs (AMD EPYC).", "rev-vdW-DF2 force constants of an adsorbate by finite differences in our DFT code, 4 runs (152 atoms): 1,109 to 2,447 s each on 16 vCPUs (AMD EPYC, Intel Xeon)."]}